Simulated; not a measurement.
{"material": "amorphous SiO₂/largely crystalline HfO₂ with an oxide layer of 75% Be and 25% Y", "family": "dipole layers between amorphous silica and largely crystalline hafnia", "design": {"dopant": "Be", "codopant": "Y", "share": 25}, "added_cations_1e14_per_cm2": {"Be": 5.44, "Y": 1.81}, "method": "Learned potentials made this structure. NEP89 quenched the two films, and PET-MAD relaxed them, and then, with every mass set to 25 u, melted the middle of the stack at 5000 K, held it at 3200 K for 4.5 ps, cooled it to 1400 K in 9 ps and then to 100 K, and relaxed it. r²SCAN at 500 eV (PAW, Γ point, dipole correction) then relaxed it for up to 12 steps, towards 0.12 eV/Å. Atoms tagged 0 stayed where the potentials put them, and those tagged 2 moved as one body. The undoped stacks' and crystalline oxides' values were calculated beforehand in the DFT code, with the same PAW files. A threshold shift is the vacuum step of a blank, which is the same stack with a layer of HfO₂, less this stack's.", "check_against_measurements": "This method missed its check: for six elements, differences between mean shifts were 0.32 V off, where 0.25 was allowed and predicting no change gives 0.44. That supports a large change's direction, and not its size. The other quantities are unchecked. No measured shift was compared for Be. Measured with Y alone, in other stacks: −0.14 V for 0.1 nm of its oxide, and −0.22 V for 0.7 nm (Zheng et al., IEEE Transactions on Electron Devices, 2022).", "limits": "There is no silicon channel, gate metal or fixed charge, and the layer was put at the interface by hand. The potentials have no explicit long-range electrostatics. PET-MAD's energies favour large dipoles more than r²SCAN's do, so it probably exaggerates differences between layers. The slab's free faces can set its gap. The melt's height is fixed by an assumed volume for each oxide, which the added thickness mostly repeats.", "note": "This is one small glass. Its step scatters from glass to glass by 0.6 to 1.2 V, depending on the layer, so only the mean of many is a prediction. A state's shares are as the DFT code divides it among the atoms, and another division would give other shares.", "zero_of_the_shifts": "The blank only adds HfO₂ to HfO₂, which should shift nothing, yet its vacuum step lies 0.26 ± 0.05 V from that of the stack with no layer, for an unknown cause. So the zero of these shifts is unsure by about that much, and those from the blank were mostly more negative than the measured ones. This layer's mean shift is negative from the blank and positive from the stack with no layer, so the calculation doesn't show which way it moves a threshold.", "threshold_shift_of_all_cells_V": {"mean": -0.084, "standard_error": 0.073, "cells": 128, "mean_from_the_stack_with_no_layer": 0.18}, "r2SCAN": {"vacuum_step_hafnia_less_silica_eV": -0.268, "slab_gap_eV": 4.298, "highest_filled_state_shares": {"O": 0.95, "Si": 0.0, "Hf": 0.04, "Y": 0.0, "Be": 0.01}, "lowest_empty_state_shares": {"O": 0.62, "Si": 0.2, "Hf": 0.02, "Y": 0.14, "Be": 0.02}, "threshold_shift_V": -1.32, "largest_force_left_eV_per_angstrom": 0.075, "dopants": {"Be": {"effective_coordination_number": 2.93, "oxygen_bond_angstrom": 1.542, "share_of_its_oxygens_on_Si": 0.71, "share_of_its_oxygens_on_Hf": 0.35}, "Y": {"effective_coordination_number": 5.0, "oxygen_bond_angstrom": 2.252, "share_of_its_oxygens_on_Si": 0.45, "share_of_its_oxygens_on_Hf": 0.55}}, "Si_O_Si_bridges": 41, "oxygens_on_one_Si": 14, "O_O_bonds": 0}, "structure_from_the_learned_potentials": {"cell_angstrom": [10.5, 10.5, 28.0], "elements": "O Si O O Si O O O O O O O Si Si O O Si Si O O Si O O O O O O Si Si O Si Si O Si Si Si O Si O O O Si Si O O O O O Si Si O O Si Si O O O O O O Si O O O O Si O O O O Si O O O O Hf O O Hf O O O O O O O Hf O O O O O O Hf O O O O Hf O O O Hf Hf O O Hf Hf O O O O O O O O Hf O Hf O Hf Hf O Hf O Hf O Hf O Hf Hf O Hf O O Hf O Hf Hf O O Hf O Hf Y Be Be O O O O Be Be O O Y O O Be O Be", "tags": "11101010001001110000010010011111101100010101111100010010000101001011001012222211221111222121212211221211112221111112122212222121211121212221121111111111111111111", "positions_angstrom": [[4.622, 4.138, 10.422], [2.223, 9.925, 15.363], [0.864, 3.398, 12.068], [10.174, 3.996, 5.194], [4.146, 0.502, 13.328], [6.128, 1.006, 5.672], [3.27, 2.068, 9.5], [4.032, 7.667, 8.295], [0.287, 7.834, 7.51], [8.171, 8.088, 7.859], [5.429, 10.285, 12.774], [9.475, 1.37, 5.585], [5.433, 10.312, 6.566], [3.377, 3.745, 9.44], [9.588, 8.959, 9.85], [8.06, 0.914, 9.52], [9.619, 8.668, 8.26], [2.504, 10.096, 6.828], [2.319, 4.42, 5.572], [2.261, 8.677, 6.026], [0.765, 8.012, 5.965], [6.9, 6.979, 9.906], [1.303, 0.606, 6.455], [10.314, 9.224, 5.354], [7.323, 9.429, 10.985], [5.412, 8.695, 6.248], [7.575, 3.194, 5.496], [4.781, 4.204, 12.06], [4.157, 1.054, 10.426], [2.094, 4.491, 10.02], [7.265, 7.778, 11.228], [9.95, 6.617, 12.455], [10.102, 3.949, 9.748], [4.936, 7.294, 6.991], [5.487, 6.84, 13.328], [0.705, 4.398, 10.847], [6.409, 2.52, 7.798], [6.594, 1.3, 8.859], [6.242, 6.45, 7.438], [0.245, 5.913, 11.244], [8.523, 5.543, 8.418], [8.73, 10.281, 10.492], [10.264, 0.127, 6.239], [5.681, 1.534, 10.184], [3.287, 4.428, 12.723], [5.712, 5.48, 12.471], [8.552, 7.286, 11.953], [3.375, 1.034, 11.887], [9.132, 2.937, 5.902], [0.816, 5.0, 5.826], [6.099, 10.469, 8.049], [2.372, 8.406, 10.553], [6.217, 2.586, 6.173], [9.75, 4.507, 8.292], [3.16, 5.2, 16.81], [9.269, 3.171, 7.506], [0.504, 5.069, 7.424], [4.152, 6.164, 6.114], [0.719, 6.55, 5.262], [4.438, 9.861, 10.171], [3.755, 4.588, 6.345], [2.884, 9.995, 13.803], [2.544, 9.824, 8.42], [3.454, 4.271, 7.909], [9.813, 0.214, 11.566], [7.463, 6.754, 8.431], [5.378, 2.888, 12.735], [0.412, 7.917, 12.898], [3.888, 0.28, 6.425], [4.923, 3.544, 5.846], [3.354, 8.777, 9.359], [9.679, 10.195, 7.702], [2.018, 3.342, 14.555], [2.701, 2.447, 20.786], [10.475, 2.439, 20.981], [4.105, 7.688, 21.276], [2.733, 0.69, 22.737], [7.985, 0.691, 22.738], [3.178, 5.129, 14.804], [6.086, 9.516, 16.808], [10.469, 5.935, 20.985], [7.979, 4.19, 22.752], [1.279, 0.746, 15.437], [3.95, 0.59, 19.035], [4.92, 4.041, 15.15], [3.444, 7.693, 19.034], [9.352, 4.186, 21.276], [2.729, 4.187, 22.747], [0.294, 0.684, 22.796], [8.13, 6.732, 16.952], [2.692, 5.933, 20.789], [4.058, 6.838, 14.05], [7.942, 5.933, 20.791], [7.4, 6.036, 18.77], [7.952, 2.449, 20.791], [10.475, 9.434, 20.977], [8.86, 9.361, 17.062], [6.553, 4.174, 18.725], [1.442, 2.438, 22.369], [7.982, 7.686, 22.742], [10.163, 5.512, 16.24], [5.54, 7.693, 22.806], [6.446, 7.594, 16.366], [10.413, 4.189, 17.67], [6.516, 7.831, 18.821], [9.023, 4.382, 19.117], [4.105, 4.19, 21.276], [6.694, 2.441, 22.373], [5.221, 9.438, 20.984], [5.659, 6.017, 17.213], [3.278, 9.948, 16.631], [0.81, 6.349, 18.258], [9.092, 7.638, 19.141], [3.94, 4.168, 19.111], [4.473, 1.392, 14.625], [0.29, 7.687, 22.801], [5.05, 4.037, 17.248], [5.545, 0.69, 22.799], [9.357, 7.684, 21.273], [5.538, 4.19, 22.805], [7.638, 9.506, 18.673], [4.111, 0.691, 21.272], [2.73, 7.686, 22.744], [6.689, 5.939, 22.376], [5.226, 2.442, 20.983], [7.68, 2.442, 18.609], [5.218, 5.941, 20.99], [2.559, 9.523, 18.66], [2.699, 9.437, 20.788], [2.632, 5.825, 18.684], [10.04, 7.574, 17.35], [1.391, 4.091, 19.059], [1.441, 9.434, 22.368], [6.574, 7.272, 14.424], [7.951, 9.437, 20.789], [2.482, 2.438, 18.672], [0.287, 4.185, 22.802], [9.362, 0.686, 21.271], [6.692, 9.438, 22.37], [1.409, 0.768, 18.869], [9.015, 0.673, 19.16], [1.438, 5.934, 22.373], [9.116, 2.579, 17.25], [5.094, 0.748, 17.263], [1.206, 9.666, 11.883], [2.002, 3.527, 13.022], [0.003, 5.522, 14.778], [1.333, 8.59, 15.279], [0.861, 9.041, 17.811], [1.432, 6.083, 14.473], [1.147, 2.674, 17.002], [1.229, 7.549, 14.204], [5.09, 2.788, 14.246], [3.769, 2.366, 17.141], [6.302, 2.368, 16.97], [10.324, 0.625, 17.366], [5.812, 7.899, 12.01], [9.551, 5.662, 13.642], [5.678, 9.501, 11.563], [6.517, 0.694, 18.775], [1.649, 2.285, 15.59]]}, "structure_after_r2SCAN": {"cell_angstrom": [10.5, 10.5, 28.0], "elements": "O Si O O Si O O O O O O O Si Si O O Si Si O O Si O O O O O O Si Si O Si Si O Si Si Si O Si O O O Si Si O O O O O Si Si O O Si Si O O O O O O Si O O O O Si O O O O Si O O O O Hf O O Hf O O O O O O O Hf O O O O O O Hf O O O O Hf O O O Hf Hf O O Hf Hf O O O O O O O O Hf O Hf O Hf Hf O Hf O Hf O Hf O Hf Hf O Hf O O Hf O Hf Hf O O Hf O Hf Y Be Be O O O O Be Be O O Y O O Be O Be", "tags": "11101010001001110000010010011111101100010101111100010010000101001011001012222211221111222121212211221211112221111112122212222121211121212221121111111111111111111", "positions_angstrom": [[4.566, 4.125, 10.438], [2.047, 10.029, 15.308], [0.804, 3.315, 12.031], [10.174, 3.996, 5.194], [4.091, 0.579, 13.336], [6.128, 1.006, 5.672], [3.268, 2.057, 9.448], [4.032, 7.667, 8.295], [0.287, 7.834, 7.51], [8.171, 8.088, 7.859], [5.346, 10.3, 12.79], [9.475, 1.37, 5.585], [5.433, 10.312, 6.566], [3.345, 3.733, 9.434], [9.589, 8.967, 9.851], [8.054, 0.902, 9.509], [9.619, 8.668, 8.26], [2.504, 10.096, 6.828], [2.319, 4.42, 5.572], [2.261, 8.677, 6.026], [0.765, 8.012, 5.965], [6.824, 6.991, 9.871], [1.303, 0.606, 6.455], [10.314, 9.224, 5.354], [7.269, 9.424, 10.964], [5.412, 8.695, 6.248], [7.575, 3.194, 5.496], [4.686, 4.226, 12.08], [4.146, 1.084, 10.421], [2.034, 4.447, 9.988], [7.158, 7.779, 11.207], [9.832, 6.556, 12.403], [10.064, 3.904, 9.731], [4.936, 7.294, 6.991], [5.304, 6.894, 13.3], [0.658, 4.341, 10.836], [6.409, 2.52, 7.798], [6.594, 1.3, 8.859], [6.242, 6.45, 7.438], [0.178, 5.853, 11.225], [8.523, 5.543, 8.418], [8.683, 10.264, 10.504], [10.264, 0.127, 6.239], [5.679, 1.532, 10.178], [3.172, 4.421, 12.694], [5.583, 5.532, 12.467], [8.448, 7.24, 11.887], [3.388, 1.143, 11.877], [9.132, 2.937, 5.902], [0.816, 5.0, 5.826], [6.099, 10.469, 8.049], [2.338, 8.395, 10.542], [6.217, 2.586, 6.173], [9.75, 4.507, 8.292], [2.902, 5.318, 16.767], [9.269, 3.171, 7.506], [0.504, 5.069, 7.424], [4.152, 6.164, 6.114], [0.719, 6.55, 5.262], [4.402, 9.876, 10.194], [3.755, 4.588, 6.345], [2.777, 10.13, 13.776], [2.544, 9.824, 8.42], [3.454, 4.271, 7.909], [9.736, 0.189, 11.607], [7.463, 6.754, 8.431], [5.325, 2.949, 12.788], [0.267, 7.874, 12.828], [3.888, 0.28, 6.425], [4.923, 3.544, 5.846], [3.336, 8.772, 9.367], [9.679, 10.195, 7.702], [1.891, 3.38, 14.54], [2.368, 2.564, 20.753], [10.143, 2.556, 20.948], [3.773, 7.806, 21.244], [2.401, 0.807, 22.704], [7.652, 0.808, 22.705], [2.982, 5.192, 14.77], [5.831, 9.647, 16.769], [10.136, 6.052, 20.952], [7.646, 4.307, 22.719], [1.104, 0.838, 15.415], [3.635, 0.705, 18.991], [4.724, 4.14, 15.135], [3.133, 7.804, 19.009], [9.019, 4.303, 21.244], [2.396, 4.304, 22.714], [-0.038, 0.801, 22.763], [7.865, 6.772, 16.944], [2.36, 6.05, 20.756], [3.83, 6.895, 13.919], [7.61, 6.05, 20.758], [7.097, 6.111, 18.749], [7.619, 2.566, 20.758], [10.143, 9.551, 20.945], [8.554, 9.439, 17.027], [6.234, 4.267, 18.725], [1.11, 2.555, 22.336], [7.649, 7.804, 22.709], [9.92, 5.614, 16.2], [5.208, 7.81, 22.773], [6.208, 7.711, 16.383], [10.116, 4.287, 17.636], [6.236, 7.939, 18.73], [8.707, 4.506, 19.073], [3.772, 4.307, 21.243], [6.361, 2.558, 22.34], [4.889, 9.555, 20.952], [5.381, 6.121, 17.17], [3.058, 10.026, 16.601], [0.511, 6.449, 18.25], [8.798, 7.768, 19.124], [3.623, 4.276, 19.074], [4.42, 1.447, 14.654], [-0.042, 7.804, 22.768], [4.767, 4.145, 17.242], [5.212, 0.807, 22.766], [9.024, 7.802, 21.241], [5.205, 4.307, 22.772], [7.34, 9.636, 18.647], [3.778, 0.809, 21.24], [2.397, 7.804, 22.711], [6.356, 6.056, 22.344], [4.894, 2.559, 20.951], [7.385, 2.544, 18.577], [4.886, 6.058, 20.957], [2.258, 9.635, 18.621], [2.367, 9.554, 20.755], [2.336, 5.939, 18.65], [9.738, 7.664, 17.355], [1.085, 4.195, 19.022], [1.109, 9.551, 22.336], [6.338, 7.358, 14.425], [7.619, 9.554, 20.756], [2.18, 2.54, 18.634], [-0.045, 4.302, 22.77], [9.029, 0.803, 21.238], [6.359, 9.556, 22.338], [1.097, 0.867, 18.809], [8.714, 0.779, 19.109], [1.105, 6.051, 22.34], [8.826, 2.676, 17.228], [4.815, 0.856, 17.21], [1.102, 9.612, 11.876], [1.915, 3.496, 13.011], [-0.197, 5.555, 14.757], [1.184, 8.698, 15.123], [0.602, 9.14, 17.677], [1.228, 6.116, 14.456], [0.854, 2.784, 16.954], [1.064, 7.576, 14.157], [4.997, 2.869, 14.294], [3.461, 2.473, 17.076], [6.02, 2.487, 16.942], [10.037, 0.721, 17.295], [5.696, 7.928, 11.965], [9.396, 5.6, 13.574], [5.565, 9.521, 11.563], [6.205, 0.81, 18.75], [1.485, 2.365, 15.609]]}, "run_times": ["melt and quench of 2 cells with the learned potential PET-MAD, 64 runs (161 atoms): 2,073 to 7,025 s each on 4 vCPUs (AMD EPYC, Intel Xeon).", "r²SCAN relaxation, 128 runs (161 atoms): 112 to 794 s each on 16 vCPUs (AMD EPYC, Intel Xeon).", "HSE06 single point, 4 runs (161 atoms): 350 to 705 s each on 16 vCPUs (AMD EPYC, Intel Xeon)."]}